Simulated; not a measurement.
{"reaction": "[WOF₄(H₂O)]⁻ + H⁺ + e⁻ ⇌ [WF₄(OH)(H₂O)]⁻", "what": "Reduction of W(V) with 4 × fluoride, at a net charge of −1, to W(IV), with a proton for each electron", "ligand": {"name": "fluoride", "as_a_neutral_molecule": "HF", "SMILES_without_its_movable_protons,_and_with_its_donors_numbered": "[F-:1]"}, "about": "An equilibrium in water at 25 °C and infinite dilution, of the sort that decides what wet etches, cleans and polishes dissolve and keep in solution. A complex here has one central atom, and is given in its lowest form found, with whatever number of bound waters that has. Ions and ligands are crossed to fill series, so many of these species would really precipitate, polymerise or react further, or form too slowly to be seen, and none of that is considered.", "series": ["Reduction of M(V) with 4 × fluoride, at a net charge of −1, to M(IV), with a proton for each electron", "Reduction of W(V) with 4 × L, at a net charge of −1, to W(IV), with a proton for each electron", "Reduction of W(V) with n × fluoride, at a net charge of −1, to W(IV), with a proton for each electron", "Reduction of W(V) with 4 × fluoride, at a net charge of q, to W(IV), with a proton for each electron"], "method": {"solvent": "There are two models of the water, both inside a continuum. The fuller one gives each solute 12 explicit outer waters, beyond any that are bound to its centre. The other has no outer waters. The continuum has no hydrogen bonds, and hydrates small or highly charged ions too weakly, so without outer waters a reaction that neutralises charge is often too favourable by many powers of ten.", "structures": "The learned potential OrbMol-v2, with a cheap continuum and corrections from DFT, searched the number of bound waters, the donors, the protons' places, the shape and the conformation. The lowest forms were then relaxed in B3LYP-D4 by PySCF, in C-PCM water with SMD's radii, with def2-SVP on H to F, def2-TZVP on heavier atoms (less the main groups' f functions), and diffuse functions on N, chalcogens and halogens. They were ranked by their free energy in ωB97M-V, the main method, less 8 kJ/mol for each bound water, which is our estimate of its gain from outer waters. The lowest was given outer waters, as were any close second and any likely form with one or two more bound waters, which may last only among outer ones. The lowest of those was then taken, by that method and the potential's vibrations, or by DFT's own where those were in doubt. It's used in every method. The model with no outer waters uses the form from which that cluster was begun, which needn't be its own lowest. Except under its clusters, a species is described below as it is with no outer waters.", "outer_waters": "The learned potential searched about 250 arrangements of the outer waters on that form, and B3LYP-D4 relaxed the whole of the likeliest cluster in which the solute keeps its protons and ligands. Its vibrations are from one-sided differences of DFT's forces, less the potential's estimate of their anharmonic error. A solute X has the chemical potential of X(H₂O)₁₂, less that of (H₂O)₁₂ at a twelfth of the liquid's concentration. One minimum so stands for the liquid's many arrangements. Bound waters may come off as it relaxes, which leaves more than 12 outer ones, and those further ones are subtracted at water's own chemical potential. The solute's conformation isn't searched again among the waters, so it may keep an inner hydrogen bond that they would really open. A free ligand, or an ion with only water's ligands, usually has the mean of two or three independent searches. Any CCSD(T) value with outer waters is ωB97M-V's, plus what CCSD(T) changes in the reaction without them, in which each proton is for this counted as H₃O⁺ less H₂O. There is none if a species has another form among the waters.", "free_energies": "All methods share the terms for nuclear motion: a rigid rotor with B3LYP-D4's unscaled harmonic vibrations, from differences of its forces, with Grimme's free-rotor entropy for modes under about 100 cm⁻¹. Small imaginary wavenumbers, which waters' nearly free turns often give, count as real. The terms include the spin's multiplicity and the symmetry number, which for a complex and its clusters is that of its donors on the nearest ideal polyhedron, halved if it's chiral and its ligand isn't. A linear complex has the whole molecule's, if that is larger. Other forms, conformers and orbital degeneracy aren't counted. Solutes are at 1 mol/L, and water is the pure liquid.", "stand_ins": "So it searched again, with a closed-shell element standing in for the centre, for the forms and outer waters of [WOF₄(H₂O)]⁻, and for the forms and outer waters of [WF₄(OH)(H₂O)]⁻. DFT relaxed both results with the real element, and the second was taken if it was clearly lower or a new form.", "energies": "Final energies are single points by PySCF, in the def2-TZVPD basis with density fitting, in SMD's continuum of water at 25 °C, with SMD18's radii for Br and I and at least 2 Å for each metal. Elements past Kr have def2's scalar-relativistic core potentials, and there is no other relativity, no spin–orbit coupling and no counterpoise correction. The second continuum is C-PCM, with 1.2 times the van der Waals radii (1.32 Å for H, and at least 2.4 Å for metals) and no surface tensions. The values in a vacuum are on the same structures. There most ions with two or more negative charges don't bind their last electrons, which only the basis holds in. Open shells are unrestricted. Several fillings of the centre's open shell were tried where its levels lie close.", "water": "With outer waters, a water molecule's chemical potential is the step from (H₂O)₁₂ to (H₂O)₁₃, by the means of about 16 searches of each. Without them, it's that of one molecule in the continuum, at 55.34 mol/L.", "electrons": "The electron is at the standard hydrogen electrode, with H₂ gas at 1 bar calculated in the same method.", "properties": "Charges, spins and Wiberg's bond orders are of ωB97M-V's orbitals in SMD, in intrinsic atomic orbitals that are built on the free atoms' Hartree–Fock orbitals. The frontier levels are that calculation's too, where the lowest empty one is often a diffuse state, and the dipole is about the centre of mass.", "tests": "Of 464 species that were searched again with twice the starts, 13 came out over 14 kJ/mol lower with outer waters, which is 2.5 powers of ten in a constant, and 13 as much higher. The largest fall was 25 kJ/mol. Of 925 searches of outer waters on ions that had several, 1 ended over 25 kJ/mol above their middle one, or the lower of two. Such a stray is left out, but wouldn't be noticed in a complex with a ligand, which nearly always has only one. In 189 reactions with no outer waters, ωB97M-V/def2-QZVPPD was 2.9 kJ/mol from the main method on average (4.2% of their free energies' mean size). In 189 reactions with no outer waters, ωB97M-V by Psi4 was 0.9 kJ/mol from the main method on average (1.3% of their free energies' mean size).", "runs": "The runs below include those on rival forms, whose warnings needn't apply to the forms that are used."}, "results": [{"model": "with 12 outer waters", "equation": "[WOF₄(H₂O)]⁻ + H⁺ + e⁻ ⇌ [WF₄(OH)(H₂O)]⁻", "known_error": "Against 76 potentials that were measured, or follow from measured constants, ωB97M-V's values with 12 outer waters were 0.20 V off on average (34% of their mean size), with a mean error of +0.12. The other methods' average misses were: PBE0-D3(BJ) 0.19, r²SCAN-D4 0.31, CCSD(T) 0.08 (on 12). Between like-charged cases that differ only in the ion or the ligand, the 104 changes were off by 35% of their measured mean size, and 96% of the 83 of 0.2 V or more had the right sign. Within one oxidation state, the 46 changes were off by 14% of their measured mean size, and 100% of the 35 of 0.2 V or more had the right sign. The check of ωB97M-V, whose marks were 0.3 V, 50% and 85%, was passed. For the 6 with this case's charges, the mean error was +0.17, with a standard deviation of 0.39. Too few have this ion or this ligand to give an error for those.", "scatter": "Independent searches of one solute's outer waters scatter by about 6 kJ/mol, which here is a standard deviation of about 0.08 in the value.", "standard potential against the hydrogen electrode, in V": {"ωB97M-V": -0.66, "PBE0-D3(BJ)": -0.71, "r²SCAN-D4": -0.93}, "agreement": "The 3 methods agree in sign, and span 0.27, or 41% of ωB97M-V's value. They share the structures and the model of the water, whose errors aren't in that spread."}, {"model": "with no outer waters", "equation": "[WOF₄(H₂O)]⁻ + H⁺ + e⁻ ⇌ [WF₄(OH)(H₂O)]⁻", "known_error": "Against 76 potentials that were measured, or follow from measured constants, ωB97M-V's values with no outer waters were 0.47 V off on average (83% of their mean size), with a mean error of +0.43. The other methods' average misses were: PBE0-D3(BJ) 0.36, r²SCAN-D4 0.27, LC-ωPBE-D3(BJ) 0.44, CCSD(T) 0.29 (on 12). Between like-charged cases that differ only in the ion or the ligand, the 104 changes were off by 29% of their measured mean size, and 99% of the 83 of 0.2 V or more had the right sign. Within one oxidation state, the 46 changes were off by 18% of their measured mean size, and 100% of the 35 of 0.2 V or more had the right sign. The check of ωB97M-V, whose marks were 0.3 V, 50% and 85%, was missed. For the 6 with this case's charges, the mean error was +0.29, with a standard deviation of 0.45. Too few have this ion or this ligand to give an error for those.", "standard potential against the hydrogen electrode, in V": {"ωB97M-V": -0.87, "PBE0-D3(BJ)": -0.93, "r²SCAN-D4": -1.16, "LC-ωPBE-D3(BJ)": -0.79}, "agreement": "The 4 methods agree in sign, and span 0.37, or 43% of ωB97M-V's value. They share the structures and the model of the water, whose errors aren't in that spread.", "in_another_continuum": {"ωB97M-V in C-PCM": -0.92}}], "change_per_unit_of_pH_V": -0.059, "free_energy's_parts_kJ_per_mol, with H₂ as the reductant": {"ωB97M-V energy in a vacuum": 135.8, "ωB97M-V SMD solvation": -74.3, "B3LYP-D4 nuclear motion, with spin and symmetry": 22.2, "total with no outer waters": 83.6, "ωB97M-V change to the model with outer waters": -20.0, "total with 12 outer waters": 63.6}, "species": [{"species": "[WOF₄(H₂O)]⁻", "spin": "doublet", "spins_tried": ["doublet"], "ωB97M-V_⟨S²⟩": 0.754, "coordination_number": 6, "shape": "distorted octahedral", "opposite_each_other": ["F and F", "F and F", "H₂O and O"], "bonds_to_the_centre": [{"donor": "F", "B3LYP-D4_lengths_Å": [1.963, 1.964, 1.966, 1.968], "ωB97M-V_bond_orders": [0.56, 0.56, 0.56, 0.56]}, {"donor": "O", "B3LYP-D4_lengths_Å": [1.714], "ωB97M-V_bond_orders": [1.82]}, {"donor": "H₂O", "B3LYP-D4_lengths_Å": [2.383], "ωB97M-V_bond_orders": [0.19]}], "ωB97M-V_charges_e": {"W": 2.04, "F, on average": -0.62, "O": -0.68, "H₂O": 0.12}, "ωB97M-V_spin_on_the_centre": 0.92, "most_positive_proton": {"on": "O", "ωB97M-V_charge_e": 0.434, "B3LYP-D4_bond_length_Å": 0.972}, "ωB97M-V_levels_eV": {"highest filled": -7.408, "lowest empty": 0.905}, "ωB97M-V_dipole_D": 6.27, "ωB97M-V_SMD_solvation_energy_kJ_per_mol": -274.1, "B3LYP-D4_zero_point_energy_kJ_per_mol": 91.6, "symmetry_number": 4, "searched": {"relaxations by the learned potential": 352, "constitutions ranked by DFT": 10, "forms that DFT began to relax": 17}, "other_forms": [{"form": "[WOF₄]⁻", "spin": "doublet", "shape": "square pyramidal", "donors": {"F": 4, "O": 1}, "free_energy_above_it_with_no_outer_waters_kJ_per_mol": {"ωB97M-V": 12.4, "PBE0-D3(BJ)": 5.3, "r²SCAN-D4": 11.6, "LC-ωPBE-D3(BJ)": 8.9}}], "B3LYP-D4_harmonic_wavenumbers_cm⁻¹": "86 127 138 147 182 188 202 216 247 255 263 410 519 521 525 571 585 974 1574 3751 3823", "B3LYP-D4_atoms_Å": "W 0.000 0.000 0.000; F 1.593 -0.249 -1.130; F -0.991 -1.097 -1.292; F 1.209 0.282 1.521; F -1.401 -0.423 1.312; O -0.439 1.597 -0.440; O 0.613 -2.221 0.612; H 1.455 -2.307 1.088; H 0.656 -2.868 -0.111", "its_clusters_with_outer_waters": [{"hydrogen_bonds_given_to_the_outer_waters": 2, "hydrogen_bonds_taken_from_them": 5, "ωB97M-V_charge_on_them_e": -0.03, "B3LYP-D4_bonds_to_the_centre_Å": {"F": [1.972, 1.977, 1.981, 1.999], "O": [1.715], "H₂O": [2.224]}, "ωB97M-V_chemical_potential_less_that_with_no_outer_waters_kJ_per_mol": -3.7}], "the_first_cluster's_B3LYP-D4_atoms_Å": "W 0.000 0.000 0.000; F 1.124 -1.599 -0.263; F -1.076 -0.624 -1.537; F 0.763 0.157 1.822; F -1.493 1.196 0.579; O 0.950 1.189 -0.791; O -1.341 -1.436 1.042; H -1.274 -2.428 0.932; H -1.672 -1.242 1.960; O -3.678 -1.592 -1.441; H -2.729 -1.368 -1.520; H -3.711 -2.402 -0.878; O 0.402 -3.916 -1.519; H 0.713 -3.037 -1.217; H -0.120 -3.735 -2.316; O -4.182 0.395 0.342; H -4.066 -0.334 -0.325; H -3.265 0.684 0.525; O 0.596 -4.364 2.785; H 0.351 -4.956 3.513; H 0.567 -3.452 3.173; O -1.166 -4.071 0.737; H -0.552 -4.290 1.484; H -0.631 -4.139 -0.090; O 0.442 -1.809 3.787; H -0.519 -1.677 3.890; H 0.678 -1.163 3.090; O -2.215 3.157 -1.291; H -3.192 3.018 -1.303; H -1.901 2.534 -0.608; O -4.861 -0.924 2.654; H -4.681 -0.465 1.794; H -5.169 -1.810 2.409; O -4.931 2.536 -1.216; H -4.767 1.762 -0.621; H -5.456 3.155 -0.686; O -2.290 -0.913 3.503; H -3.260 -0.961 3.285; H -2.134 0.013 3.745; O -3.852 -3.823 0.203; H -4.309 -3.538 1.009; H -2.921 -3.985 0.483; O -1.109 2.191 -3.629; H -1.542 2.666 -4.353; H -1.528 2.550 -2.809"}, {"species": "[WF₄(OH)(H₂O)]⁻", "spin": "triplet", "spins_tried": ["triplet", "singlet"], "ωB97M-V_⟨S²⟩": 2.005, "coordination_number": 6, "shape": "octahedral", "opposite_each_other": ["F and F", "F and H₂O", "F and OH"], "bonds_to_the_centre": [{"donor": "F", "B3LYP-D4_lengths_Å": [1.975, 1.975, 2.001, 2.011], "ωB97M-V_bond_orders": [0.57, 0.57, 0.52, 0.53]}, {"donor": "OH", "B3LYP-D4_lengths_Å": [1.959], "ωB97M-V_bond_orders": [0.79]}, {"donor": "H₂O", "B3LYP-D4_lengths_Å": [2.2], "ωB97M-V_bond_orders": [0.32]}], "ωB97M-V_charges_e": {"W": 1.88, "F, on average": -0.64, "OH": -0.49, "H₂O": 0.19}, "ωB97M-V_spin_on_the_centre": 1.8, "most_positive_proton": {"on": "O", "ωB97M-V_charge_e": 0.444, "B3LYP-D4_bond_length_Å": 0.973}, "ωB97M-V_levels_eV": {"highest filled": -7.167, "lowest empty": 0.8}, "ωB97M-V_dipole_D": 12.76, "ωB97M-V_SMD_solvation_energy_kJ_per_mol": -348.4, "B3LYP-D4_zero_point_energy_kJ_per_mol": 117.9, "symmetry_number": 1, "searched": {"relaxations by the learned potential": 704, "constitutions ranked by DFT": 23, "forms that DFT began to relax": 37}, "other_forms": [{"form": "[WF₄(OH)(H₂O)]⁻", "spin": "singlet", "shape": "octahedral", "donors": {"F": 4, "OH": 1, "H₂O": 1}, "free_energy_above_it_with_no_outer_waters_kJ_per_mol": {"ωB97M-V": 73.5, "PBE0-D3(BJ)": 86.6, "r²SCAN-D4": 91.2, "LC-ωPBE-D3(BJ)": 94.2}}], "B3LYP-D4_harmonic_wavenumbers_cm⁻¹": "51 105 136 140 150 165 179 191 217 253 369 370 462 476 493 498 526 618 691 773 1597 3723 3747 3790", "B3LYP-D4_atoms_Å": "W 0.000 0.000 0.000; F 0.657 1.719 -0.717; F -1.517 0.928 0.937; F -0.455 -1.711 0.876; F 1.184 0.344 1.575; O -1.171 -0.333 -1.535; O 1.681 -1.011 -0.996; H -0.779 -0.809 -2.285; H 2.020 -0.596 -1.808; H 1.560 -1.953 -1.210", "its_clusters_with_outer_waters": [{"hydrogen_bonds_given_to_the_outer_waters": 3, "hydrogen_bonds_taken_from_them": 7, "ωB97M-V_charge_on_them_e": -0.13, "B3LYP-D4_bonds_to_the_centre_Å": {"F": [1.975, 1.978, 2.014, 2.052], "OH": [1.95], "H₂O": [2.153]}, "ωB97M-V_chemical_potential_less_that_with_no_outer_waters_kJ_per_mol": -23.6}], "the_first_cluster's_B3LYP-D4_atoms_Å": "W 0.000 0.000 0.000; F 0.681 1.843 -0.203; F -1.781 0.772 0.664; F -0.583 -1.808 0.554; F 0.731 0.127 1.873; O -0.738 -0.160 -1.798; O 1.867 -0.760 -0.754; H -0.150 -0.550 -2.494; H 2.209 -0.205 -1.510; H 1.778 -1.686 -1.143; O -2.644 1.317 -5.450; H -2.298 1.926 -6.120; H -2.314 1.669 -4.583; O 0.753 -1.199 -3.879; H 0.084 -1.091 -4.593; H 1.402 -0.468 -3.914; O -1.484 -1.140 -5.449; H -1.574 -1.568 -6.314; H -1.908 -0.246 -5.540; O 1.025 2.940 -2.673; H 0.975 2.749 -1.714; H 0.111 2.727 -2.972; O -1.080 -3.766 -1.309; H -1.007 -3.149 -0.553; H -1.602 -3.256 -1.970; O 1.520 -3.061 -2.033; H 0.641 -3.418 -1.759; H 1.299 -2.537 -2.837; O -2.042 1.803 3.170; H -2.926 2.198 3.185; H -1.957 1.424 2.270; O 3.375 -0.415 2.237; H 2.420 -0.220 2.119; H 3.668 -0.686 1.354; O -1.616 2.079 -3.062; H -1.338 1.225 -2.646; H -2.114 2.517 -2.333; O -2.538 -1.988 -2.946; H -2.230 -1.834 -3.865; H -2.096 -1.271 -2.443; O 2.544 0.692 -2.948; H 2.045 1.551 -2.927; H 3.462 0.919 -3.160; O -2.833 2.899 -0.699; H -2.461 2.155 -0.176; H -2.437 3.694 -0.312"}], "run_times": ["a search by a learned potential (OrbMol-v2, with a cheap continuum), with single points and forces by B3LYP-D4 in C-PCM water in PySCF, 3 runs (9 to 13 atoms): 118 to 203 s each on 8 vCPUs (AMD EPYC, Intel Xeon).", "relaxation of the likeliest forms by B3LYP-D4 in C-PCM water, in PySCF, 5 runs (9 to 13 atoms): 249 to 533 s each on 8 vCPUs (AMD EPYC, Intel Xeon).", "a search by a learned potential (OrbMol-v2, with a cheap continuum and a closed-shell stand-in for the centre), with single points and forces by B3LYP-D4 in C-PCM water in PySCF, 3 runs (10 to 12 atoms): 146 to 169 s each on 8 vCPUs (AMD EPYC, Intel Xeon).", "a search by a learned potential (OrbMol-v2, with a cheap continuum), with single points by B3LYP-D4 in C-PCM water in PySCF (3 atoms): 18 s on 8 vCPUs (AMD EPYC).", "relaxation of the likeliest forms by B3LYP-D4 in C-PCM water, in PySCF, 2 runs (3 to 10 atoms): 17 to 394 s each on 4 vCPUs (AMD EPYC).", "vibrations by B3LYP-D4 in C-PCM water, in PySCF, 5 runs (2 to 10 atoms): 5 to 328 s each on 4 vCPUs (AMD EPYC, Intel Xeon).", "def2-TZVPD single points in PySCF, in four functionals in SMD water, and in ωB97M-V also in C-PCM and a vacuum, 8 runs (2 to 10 atoms): 5 to 217 s each on 4 vCPUs (AMD EPYC, Intel Xeon).", "a search of outer waters by a learned potential (OrbMol-v2, with a cheap continuum), 2 runs (45 to 46 atoms): 497 to 704 s each on 32 vCPUs (AMD EPYC, Intel Xeon).", "relaxation with outer waters by B3LYP-D4 in C-PCM water, in PySCF, 4 runs (45 to 46 atoms): 740 to 1,735 s each on 16 vCPUs (AMD EPYC, Intel Xeon).", "a search of outer waters by a learned potential (OrbMol-v2, with a cheap continuum), with a closed-shell stand-in for the centre, 2 runs (45 to 46 atoms): 831 to 892 s each on 32 vCPUs (AMD EPYC, Intel Xeon).", "vibrations with outer waters by B3LYP-D4 in C-PCM water, in PySCF, 4 runs (45 to 46 atoms): 1,238 to 1,751 s each on 32 vCPUs (AMD EPYC, Intel Xeon).", "def2-TZVPD single points in PySCF, in three functionals in SMD water, 2 runs (45 to 46 atoms): 1,050 to 1,064 s each on 16 vCPUs (AMD EPYC).", "vibrations by B3LYP-D4 in C-PCM water, in PySCF (10 atoms): 105 s on 16 vCPUs (AMD EPYC).", "relaxation by B3LYP-D4 in C-PCM water, in PySCF (2 atoms): 17 s on 4 vCPUs (AMD EPYC)."]}